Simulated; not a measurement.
{"property": "migration barrier of a dopant or an impurity", "host": "TiO2", "host_structure": "anatase", "guest": "Hf", "defect": "interstitial Hf", "charge": 4, "unpaired_electrons": 0, "choice_of_charge": "A rough first look in r²SCAN tried the charges +4, +3 and +2, and set aside +3 and +2, for which it had no lowest form that held its carriers. This one was taken as the only one left. It needn't be the stable one at a given Fermi level.", "definition": "The highest point of the lowest path that was found on which the guest can travel without end in at least one direction, counted from the defect's lowest form (a form is a relaxed local minimum), at a fixed charge and spin. As for diffusion in equilibrium, the path needn't pass through that form, though a guest that starts there has to get out of it first. The guest may take a host atom's site while that atom stays beside it (within 3.3 Å for the lowest form, unless the path has a lower one, and about 4.7 Å on the way, or 0.3 Å more in the larger cell). It leaves out the energy to form the defect, and any trapping at others.", "method": "Plane-wave PAW DFT in our DFT code, on the host's r²SCAN lattice, with the supercell fixed and all atoms free. Forms were relaxed from many starts and joined by climbing-image elastic bands, in r²SCAN at 420 eV, in 96 sites with one mean-value k-point. The search then went on from its low forms and hops in 216 sites with one mean-value k-point. In all it took 164 relaxations and 130 bands in r²SCAN. r²SCAN's barrier is from single points on the deciding structures, at 520 eV with 2×2×2 k-points. HSE06's adds to each of those the change from r²SCAN to HSE06 in the 96-site cell, where both relaxed the forms and the bands. HSE06 had no search of its own. The barrier has no spin polarisation. Single points at 420 eV, with the searches' k-points, then tested the lowest form and the highest saddle against r²SCAN's triplet and, if that lay under 2.5 eV above, against a start with opposite spins. Warnings about magnetism can come from those. A charged cell has a uniform background, and no correction, which would nearly cancel in a barrier. There is no zero-point, thermal, spin–orbit or added dispersion term.", "known_errors": "Against measured barriers of interstitials, r²SCAN missed 13 in covalent semiconductors, mostly silicon, by 0.11 eV on average (at worst 0.75 too low); 5 of H, Li and He in TiO₂, SnO₂ and In₂O₃ by 0.42 eV on average (at worst 1.15 too low); and 10 loosely measured ones, most in nitrides, by 0.43 eV on average (at worst 1.15 too low). HSE06 did about as well. None was of a halogen or in HfO₂, ZrO₂ or Al₂O₃, and a measured barrier can include trapping or be along a harder direction. The search can miss a lower form or path. A second one, with other random starts and twice the effort, moved 3 of 97 barriers by over 0.1 eV. VASP, on the same structures, came within 0.02 eV of 18 r²SCAN barriers of closed-shell defects in hosts with a gap, on average, and 0.11 at worst.", "migration_barrier_eV": {"r2SCAN": 1.99, "HSE06": 2.11}, "r2SCAN_barrier_is_for_travel": "in all three dimensions", "directions": {"about": "These are r²SCAN's as relaxed, and those by extent count from form A. Directions and planes are in the conventional cell, and stand for their equivalents, which together may span more dimensions than one path does. All but the lowest had a lighter search, and so are upper bounds.", "r2SCAN_barriers_by_extent_of_travel_eV": {"in all three dimensions": 1.99}, "if_it_never_rests_on_a_host_site": {"r2SCAN_barrier_eV": 0.98, "from_a_form_whose_r2SCAN_energy_is_eV": 1.01, "which_is": "Hf between the sites. Nearest to the guest are 6 O at 2.01 to 2.16 Å."}}, "path": {"about": "Structures and energies here are r²SCAN's as relaxed, before the final single points, and energies count from form A. A letter stands for all of a form's copies by symmetry, and a hop may be taken either way. Up to five of the lowest forms are listed, with those on the path. Other atoms than those named may lie well off their sites.", "forms": {"A": {"r2SCAN_energy_eV": 0.0, "is": "Hf on a site of Ti, with a displaced Ti atom 3.0 Å from it. Nearest to the guest are 6 O at 1.96 to 2.18 Å."}, "B": {"r2SCAN_energy_eV": 0.16, "is": "Hf on a site of Ti, with a displaced Ti atom 3.0 Å from it. Nearest to the guest are 6 O at 1.95 to 2.13 Å."}, "C": {"r2SCAN_energy_eV": 1.01, "is": "Hf between the sites. Nearest to the guest are 6 O at 2.01 to 2.16 Å."}, "D": {"r2SCAN_energy_eV": 1.02, "is": "Hf between the sites. Nearest to the guest are 5 O at 1.99 to 2.01 Å."}, "E": {"r2SCAN_energy_eV": 1.72, "is": "Hf between the sites. Nearest to the guest are 7 O at 1.98 to 2.37 Å."}}, "hops": [{"hop": 1, "between": ["C", "D"], "largest_moves": "Hf by 0.6 Å and O by 0.6 Å", "r2SCAN_energies_along_it_eV": [1.01, 1.14, 1.11, 1.04, 1.02]}, {"hop": 2, "between": ["D", "D"], "largest_moves": "Hf by 2.2 Å", "r2SCAN_energies_along_it_eV": [1.02, 1.09, 1.54, 1.99, 1.56, 1.09, 1.02], "is_the_highest": true}], "a_sequence_of_hops_that_repeats": [1, 2, 1], "at_the_highest_saddle": "Nearest to the guest are 6 O at 1.98 to 2.09 Å.", "r2SCAN_top_of_the_lowest_path_found_that_passes_through_A_as_relaxed_eV": 2.67}, "r2SCAN_as_relaxed_by_sites_in_the_supercell_eV": {"96": 1.97, "216": 1.99, "96, for the larger cell's form and saddle": 1.97}, "structures": {"about": "The cells are the host's r²SCAN ones. The atoms are those within 4.5 Å of the guest, in Å from it, as r²SCAN relaxed them. The saddle needn't lie beside the lowest form.", "space_group": "I4_1/amd (141)", "conventional_cell_ang": [[3.778, 0.0, 0.0], [0.0, 3.778, 0.0], [0.0, 0.0, 9.583]], "supercell_ang": [[0.0, 11.334, -9.583], [-11.334, 0.0, -9.583], [-11.334, 0.0, 9.583]], "lowest_form": ["Hf 0.00 0.00 0.00", "O -1.90 0.00 -0.47", "O 0.28 0.00 -1.98", "O 0.05 -1.97 0.53", "O 0.05 1.97 0.53", "O 2.09 0.00 0.27", "O 0.18 0.00 2.17", "Ti 2.08 0.00 2.11", "Ti -1.89 0.00 -2.45", "Ti 0.01 -2.10 2.49", "Ti 0.01 2.10 2.49", "Ti 2.05 0.00 -2.57", "Ti -3.73 0.00 0.04", "O -1.70 1.89 -2.77", "O -1.70 -1.88 -2.77", "Ti 0.15 -3.83 0.02", "Ti 0.15 3.83 0.02", "O -1.77 -1.92 2.84", "O -1.77 1.92 2.84", "O 2.06 -1.75 2.75", "O 2.06 1.75 2.75", "O 2.09 -1.90 -2.79", "O 2.09 1.90 -2.79", "Ti 4.12 0.00 0.02", "O -3.63 0.00 1.99", "O -3.67 1.89 0.44", "O -3.68 -1.89 0.44", "O -1.74 -3.81 -0.38", "O -1.74 3.81 -0.38", "O -3.69 0.00 -2.06", "O 0.16 -3.78 -1.93", "O 0.16 3.78 -1.93", "O 3.85 0.00 -1.82", "O 2.05 -3.73 -0.36", "O 2.05 3.73 -0.36", "O 0.21 -3.85 2.08", "O 0.21 3.86 2.08", "O 4.04 1.89 0.50", "O 4.05 -1.89 0.50"], "highest_saddle": ["Hf 0.00 0.00 0.00", "O 0.00 1.14 -1.62", "O 0.00 -1.14 1.62", "O 1.72 0.92 0.75", "O -1.72 -0.92 -0.75", "O 1.72 -0.92 -0.75", "O -1.72 0.92 0.75", "Ti 2.18 -1.11 1.34", "Ti 2.18 1.11 -1.34", "Ti -2.18 1.11 -1.34", "Ti -2.18 -1.11 1.34", "O 0.00 2.82 1.57", "O 0.00 -2.82 -1.57", "O -2.06 2.86 -0.80", "O 2.06 -2.86 0.80", "O 2.06 2.86 -0.80", "O -2.06 -2.86 0.80", "Ti 1.90 -2.89 -1.22", "Ti -1.90 2.89 1.22", "Ti -1.90 -2.89 -1.22", "Ti 1.90 2.89 1.22", "Ti 0.00 -0.99 3.62", "Ti 0.00 0.99 -3.62", "O 1.94 -0.99 3.19", "O -1.94 -0.99 3.19", "O 1.94 0.99 -3.19", "O -1.94 0.99 -3.19", "O 0.00 0.92 3.95", "O 0.00 -0.92 -3.95", "O 3.90 0.85 -1.60", "O 3.90 -0.85 1.60", "O -3.90 -0.85 1.60", "O -3.90 0.85 -1.60"]}, "warnings_in_any_run_including_those_set_aside": {"cutoff_below_recommended": "The cutoff of 420 eV is below the recommended 500 eV.", "changed_orbitals": "An atom's p, d or f electrons moved to other orbitals or atoms between two SCF runs.", "lost_moment": "An atom or the cell lost its initial magnetic moment.", "changed_spin": "The magnetic moment of an atom or the cell changed by 0.3 Bohr magnetons between two SCF runs.", "neb_end_point": "The last end point is at least 0.069 eV higher than another geometry on the same side of the energy maximum, so the barrier from this end point is underestimated."}, "run_times": ["a first look at one charge, with several r²SCAN relaxations side by side, in our DFT code (97 atoms): 441 s on 16 vCPUs (AMD EPYC).", "a stretch of the search, which is many r²SCAN relaxations and elastic bands, in our DFT code, 4 runs (97 to 217 atoms): 825 to 6,573 s each on 16 vCPUs (AMD EPYC).", "r²SCAN single point, in our DFT code, 2 runs (97 atoms): 28 to 32 s each on 16 vCPUs (AMD EPYC).", "r²SCAN single point, at the higher cutoff and on the finer mesh, in our DFT code, 3 runs (217 atoms): 196 to 232 s each on 16 vCPUs (AMD EPYC).", "relaxations in r²SCAN and then in HSE06, in our DFT code, 2 runs (97 atoms): 88 to 92 s each on 16 vCPUs (AMD EPYC).", "elastic bands in r²SCAN and then in HSE06, with their ends' relaxations, in our DFT code (97 atoms): 534 s on 16 vCPUs (AMD EPYC).", "HSE06 single point, in our DFT code (97 atoms): 76 s on 16 vCPUs (AMD EPYC).", "r²SCAN single points that test a closed shell against spin-polarised states, in our DFT code, 3 runs (97 to 217 atoms): 69 to 283 s each on 16 vCPUs (AMD EPYC)."]}